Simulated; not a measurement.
{"formula": "C2H10N2O12S4Zn3", "space_group": "C2/c", "property": "Bader charges", "method": {"name": "r²SCAN+rVV10, with Bader's analysis of the density", "program": "our DFT code", "known_error": "In our tests on over 100 crystals, our DFT code's and VASP's mean charges of an element differed by 0.01 e in the median, and by about 0.3 e at most, in perchlorates, where our DFT code's match a calculation with all the electrons."}, "notes": ["Sites are numbered by element in the order of the structure's list, and are given only where an element's atoms differ by 0.05 e or more.", "A Bader charge is not an oxidation state: in a salt it's usually smaller, and in an alloy it also counts how the atoms share the space.", "Our own script averages the atoms' charges, and gives any maximum of the density on a bond between two like atoms of a non-metal or metalloid to those atoms.", "The remaining notes are on the crystal's structure and ground state.", "The gap in r²SCAN+rVV10 is typically 20 to 30% too narrow, by our tests."], "structure": {"cell": {"a": 13.477, "b": 8.309, "c": 12.817, "beta": 105.93}, "sites": [["N", "8f", 0.1903, 0.0529, 0.0237], ["H", "8f", 0.1309, 0.0976, 0.0514], ["H", "8f", 0.1626, 0.0418, 0.4722], ["H", "8f", 0.1711, 0.21, 0.8922], ["H", "8f", 0.2039, 0.3772, 0.0598], ["H", "8f", 0.247, 0.0067, 0.0885], ["Zn", "4e", 0, 0.9935, 0.25], ["Zn", "8f", 0.0396, 0.377, 0.405], ["C", "8f", 0.2323, 0.1773, 0.9642], ["S", "8f", 0.0683, 0.289, 0.6321], ["S", "8f", 0.165, 0.2454, 0.2618], ["O", "8f", 0.0238, 0.117, 0.6253], ["O", "8f", 0.0285, 0.391, 0.9201], ["O", "8f", 0.0837, 0.2464, 0.15], ["O", "8f", 0.1258, 0.2906, 0.5436], ["O", "8f", 0.1283, 0.1068, 0.3222], ["O", "8f", 0.142, 0.3972, 0.3192]], "relaxed_in": "r²SCAN+rVV10", "starting_structure": "a measured one from the Crystallography Open Database"}, "values": {"mean_charges_e": {"N": -1.14, "H": 0.34, "Zn": 1.38, "C": 0.31, "S": 2.61, "O": -1.36}, "charges_of_unlike_sites_e": {"H1": 0.5, "H2": 0.51, "H3": 0.08, "H4": 0.09, "H5": 0.5}, "mean_basin_volumes_Å3": {"N": 12.3, "H": 3.8, "Zn": 10.3, "C": 7.6, "S": 13.3, "O": 15.3}}, "ground_state": {"method": "r²SCAN+rVV10", "program": "our DFT code", "energy_above_hull_meV_per_atom": 151, "magnetic_order": "none"}, "run_times": {"this_property": ["Our DFT code, r²SCAN+rVV10 single point with Bader charges (66 atoms, 64 k-points): 48 s on 16 vCPUs (AMD EPYC)."]}}